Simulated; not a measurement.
{"formula": "InAl7N8", "space_group": "Cm", "property": "a dopant's or impurity's charge states, levels and formation energy", "of": {"defect": "interstitial Mg"}, "series": ["Guests between the atoms in InAl7N8 (Cm)", "Mg between the atoms in different crystals"], "results": {"r²SCAN": {"method": {"name": "r²SCAN supercell at one k-point, searched from several starting structures in PBEsol, corrected for its size, and set against HSE06's band edges, with the energies of the states that are stable or nearly so from a larger supercell of 128 atoms", "program": "VASP 6.6.1 for the supercells and the alignment of the band edges, and our DFT code for the host's permittivities, gap in HSE06 and competing phases, with our own scripts for the search, the relaxations and the size correction", "known_error": "As it's run here, against 10 measured levels of interstitials (all in Si or Ge), this method was 0.08 eV off on average, or 7% of the gap (18% at worst), where guessing mid-gap is 27% off. Any that it didn't find in the gap (2) count as at its edge. That passed our mark. The tests of the method as it's run here weren't blind: the calculation, and our rules for which values count, were refined after results on those cases had been seen, though nothing was fitted to them. Formation energies were checked only for 8 interstitial 3d metals in Si, and were 0.43 eV (16%) from measured ones on average, and mostly too low.", "formation_energies": "They are VASP's, all raised by 0.03 eV, which is our DFT code's difference from it on single points at a charge of +2, each with its own elements. That is because VASP's PAW files here are lighter."}, "values": {"host_band_gap_in_HSE06_eV": 4.53, "stable_charges": [2, 1], "further_charges_may_be_stable": true, "transition_levels": [{"charges": "+2/+1", "above_valence_band_eV": null, "below_conduction_band_eV": null}], "formation_energy_with_fermi_level_at_valence_band_top_eV": {"+2": -0.66, "+1": null}, "formation_energy_with_fermi_level_in_mid_gap_eV": 3.87, "growth_for_these_energies": {"chemical_potentials_from_elements_at_0_K_eV": {"Mg": -1.4}, "in_equilibrium_with": ["the phases into which the crystal would decompose, in its place", "elemental In", "solid InN from the Materials Project", "solid Mg₃N₂ from the Materials Project"]}}, "bader_charges": {"method": "Bader's partition of r²SCAN's density in our DFT code, on VASP's structures and spins, in units of e. They are usually much smaller than formal charges.", "by_the_cell's_charge": {"+2": {"guest": 1.68, "nearest_neighbours": [{"element": "Al", "count": 2, "mean_charge": 2.49, "in_the_perfect_crystal": 2.5}, {"element": "N", "count": 5, "mean_charge": -2.4, "in_the_perfect_crystal": -2.4}]}}}, "second_code": {"method": "Our DFT code repeated the stable states in r²SCAN as single points on VASP's structures and spins, with its own PAW files and its own energies of the elements. It then searched each for a lower electronic state, with the spin free and the atoms held. The structures, the band edges, any change in a larger supercell and any hydrogen-like estimate are taken from the first calculation, so those aren't checked.", "formation_energy_from_the_elements_in_mid_gap": {"VASP_eV": 2.44, "dft_eV": 2.47, "difference_as_percent": 1.2}, "search_by_charge": {"+2": "It found no state more than 0.05 eV lower."}}}, "HSE06": {"method": {"name": "HSE06 supercell at one k-point, with the atoms relaxed from where r²SCAN left them after a search in PBEsol, and corrected for its size, with r²SCAN's changes of energy in a larger supercell of 128 atoms", "program": "Our DFT code, after the semilocal runs in VASP 6.6.1, with our own scripts for the search, the relaxations and the size correction", "known_error": "As it's run here, against 9 measured levels of interstitials (all in Si or Ge), this method was 0.13 eV off on average, or 12% of the gap (28% at worst), where guessing mid-gap is 26% off. Any that it didn't find in the gap (2) count as at its edge. That missed our pass mark, since it lacked over a fifth of the levels. It gave no value for 1 more. The tests of the method as it's run here weren't blind: the calculation, and our rules for which values count, were refined after results on those cases had been seen, though nothing was fitted to them."}, "values": {"host_band_gap_eV": 4.54, "stable_charges": null, "transition_levels": [{"charges": "+2/+1", "above_valence_band_eV": null, "below_conduction_band_eV": null}, {"charges": "+1/0", "above_valence_band_eV": null, "below_conduction_band_eV": null}]}}, "DD-RSH-CAM": {"method": {"name": "DD-RSH-CAM supercell at one k-point, with the atoms relaxed from where r²SCAN left them after a search in PBEsol, and corrected for its size, with r²SCAN's changes of energy in a larger supercell of 128 atoms", "program": "Our DFT code, after the semilocal runs in VASP 6.6.1, with our own scripts for the search, the relaxations and the size correction", "known_error": "As it's run here, against 9 measured levels of interstitials (all in Si or Ge), this method was 0.23 eV off on average, or 20% of the gap (54% at worst), and mostly too high, where guessing mid-gap is 26% off. Any that it didn't find in the gap (2) count as at its edge. That missed our pass mark, since it lacked over a fifth of the levels. It gave no value for 1 more. The tests of the method as it's run here weren't blind: the calculation, and our rules for which values count, were refined after results on those cases had been seen, though nothing was fitted to them."}, "values": {"host_band_gap_eV": 5.22, "stable_charges": null, "transition_levels": [{"charges": "+2/0", "above_valence_band_eV": null, "below_conduction_band_eV": null}]}}}, "agreement": "This defect has settled charges or levels only in r²SCAN, so no other functional confirms them.", "formation_energy_from_the_elements_in_mid_gap": {"about": "The guest comes from its element at 0 K, and any atom that it replaces returns to its own, so no compound limits their chemical potentials. The Fermi level is in the middle of HSE06's gap, and each method has its own lowest charge there. The elements have r²SCAN's structures and magnetic orders in each method, but for weak moments and moves worth under 0.05 eV, and any change that r²SCAN found in a larger supercell is added in each. Unless it's noted otherwise, the r²SCAN and rev-vdW-DF2 values are VASP's, shifted by our DFT code's difference from it on single points in r²SCAN. The HSE06 value comes from the same code and supercells as its levels, with no dispersion forces. The rev-vdW-DF2 value comes from single points in VASP on r²SCAN's structures and spins, at each charge within 0.5 eV of the lowest in r²SCAN. HSE06's and rev-vdW-DF2's formation energies haven't been checked against measurements.", "r²SCAN": {"program": "VASP, shifted towards our DFT code", "charge": 2, "energy_eV": 2.47}, "HSE06": {"program": "our DFT code", "charge": 2, "energy_eV": 2.58, "by_charge_with_fermi_level_at_valence_band_top_eV": {"+2": -1.96}}, "rev-vdW-DF2": {"program": "VASP, shifted towards our DFT code", "charge": 2, "energy_eV": 2.75}, "agreement": {"on_the_sign": "they agree", "spread_eV": 0.28, "spread_as_percent_of_the_mean_size": 11}}, "explaining_quantities": {"about": "These are for the first supercell, and the charges that came out stable, except those whose energy is only an estimate. Each functional relaxes from the last one's structure, and stops once it's predicted to gain under 8 meV more (16 in r²SCAN, after its first step), so distances may be a few hundredths of an Å off its own minimum, or still the last one's. One k-point can split bonds that should be equal, by as much as 6% for a soft centre in a narrow gap, and so a splitting of that size doesn't show a real distortion. A guest's move off its site may be false too. Orbitals are Kohn–Sham ones at the supercell's one k-point, which misses the band edges, and count from that functional's own valence-band top with no correction for the cell's charge, so they aren't transition levels. The nearest atoms needn't all be bonded.", "host_band_edges_on_r²SCAN's_structure_with_the_mean_potentials_aligned": {"r²SCAN": {"valence_band_top_eV": 0.0, "conduction_band_bottom_eV": 3.81}, "HSE06": {"valence_band_top_eV": -0.63, "conduction_band_bottom_eV": 3.9}}, "host_static_permittivity_in_r²SCAN_principal_values": [8.3, 8.3, 9.5], "r²SCAN": {"moments_and_shares": "within VASP's atomic spheres", "by_charge": {"+2": {"nearest_atoms_Å": {"N": [1.98, 2.15, 2.15, 2.19, 2.19], "Al": [2.38, 2.38, 2.46]}, "largest_move_of_a_host_atom_Å": 0.92, "the_cell's_moment_μB": 0, "highest_filled_orbital": {"eV": -0.25, "percent_on_the_guest": 0}, "lowest_empty_orbital": {"eV": 4.47, "percent_on_the_guest": 0}}}}, "HSE06": {"moments_and_shares": "Hirshfeld's and Voronoi's, in our DFT code", "by_charge": {"+2": {"is_settled": false, "nearest_atoms_Å": {"N": [1.97, 2.15, 2.15, 2.19, 2.19], "Al": [2.39, 2.39, 2.45]}, "largest_move_of_a_host_atom_Å": 0.92, "the_cell's_moment_μB": 0, "highest_filled_orbital": {"eV": -0.26, "percent_on_the_guest": 0}, "lowest_empty_orbital": {"eV": 5.25, "percent_on_the_guest": 1}}, "0": {"is_settled": false, "nearest_atoms_Å": {"N": [1.98, 2.1, 2.1, 2.17, 2.18, 2.35], "Al": [2.34, 2.34, 2.4]}, "largest_move_of_a_host_atom_Å": 0.69, "the_cell's_moment_μB": 0, "highest_filled_orbital": {"eV": 3.61, "percent_on_the_guest": 0}, "lowest_empty_orbital": {"eV": 5.38, "percent_on_the_guest": 1}}}}, "DD-RSH-CAM": {"moments_and_shares": "Hirshfeld's and Voronoi's, in our DFT code", "by_charge": {"+2": {"is_settled": false, "nearest_atoms_Å": {"N": [1.97, 2.15, 2.15, 2.19, 2.19], "Al": [2.39, 2.39, 2.46]}, "largest_move_of_a_host_atom_Å": 0.93, "the_cell's_moment_μB": 0, "highest_filled_orbital": {"eV": -0.27, "percent_on_the_guest": 0}, "lowest_empty_orbital": {"eV": 6.01, "percent_on_the_guest": 1}}, "0": {"is_settled": false, "nearest_atoms_Å": {"N": [1.98, 2.1, 2.1, 2.17, 2.18, 2.38], "Al": [2.34, 2.34, 2.41]}, "largest_move_of_a_host_atom_Å": 0.73, "the_cell's_moment_μB": 0, "highest_filled_orbital": {"eV": 3.83, "percent_on_the_guest": 0}, "lowest_empty_orbital": {"eV": 6.16, "percent_on_the_guest": 1}}}}}, "structure": {"host": {"relaxed_in": "r²SCAN", "relaxed_by": "our DFT code", "cell": {"a": 10.17, "b": 6.315, "c": 7.464, "beta": 132.77}, "sites": [["In", "2a", 0, 0, 0], ["Al", "2a", 0.0872, 0, 0.6678], ["Al", "2a", 0.5008, 0, 0.0076], ["Al", "2a", 0.5767, 0, 0.6676], ["Al", "4b", 0.2497, 0.2528, 0.5039], ["Al", "4b", 0.3373, 0.2498, 0.1753], ["N", "2a", 0.2086, 0, 0.0022], ["N", "2a", 0.277, 0, 0.6695], ["N", "2a", 0.6919, 0, 0.0059], ["N", "2a", 0.7506, 0, 0.6437], ["N", "4b", 0.0273, 0.2674, 0.1858], ["N", "4b", 0.439, 0.2528, 0.5054]], "starting_structure": "an ordered model of a disordered alloy, made by putting other elements into a structure from the Materials Project or the Crystallography Open Database and relaxing it with the learned potential PET-OMat"}, "defect_in_r²SCAN": {"supercell_vectors_Å": [[-5.07, 6.315, 5.478], [5.07, 6.315, -5.478], [-5.1, 6.315, -5.481]], "the_16_nearest_atoms_from_the_guest_by_charge_Å": {"+2": [["N", 1.34, 0.0, -1.46], ["N", 0.97, -1.53, 1.17], ["N", 0.97, 1.53, 1.17], ["N", -1.58, -1.44, -0.49], ["N", -1.58, 1.44, -0.49], ["Al", -1.02, -1.7, 1.32], ["Al", -1.02, 1.7, 1.32], ["Al", -1.82, 0.0, -1.66], ["N", -1.56, 0.0, 1.95], ["Al", 1.83, -1.65, -0.62], ["Al", 1.83, 1.65, -0.62], ["Al", 1.74, 0.0, 2.16], ["In", -0.88, -3.12, -1.54], ["In", -0.88, 3.12, -1.54], ["Al", 1.6, 0.0, -3.34], ["N", 1.23, -3.15, -1.53]]}}}, "notes": {"on all the methods": ["Charges from +2 to 0 were calculated, in a supercell of 64 atoms whose images lie 9.8 Å apart. There, at one mean-value k-point, away from Γ, VASP relaxed 73 defect structures with PBEsol, and then, with r²SCAN, the best at each charge that the defect held. A relaxation stops, often at its first step in the second functional, once it is predicted to gain under 4 meV more in the first or 8 meV in the second (16 after its first step), and that gain is counted. One that runs out of steps may have up to 50 meV left. The size correction (after Kumagai and Oba) uses a static permittivity of 8.3 to 9.5 by axis. Of the structures in PBEsol, 24 began from random places, at charges of +2 and 0, and two of these came to no usable end. Where PBEsol left other forms near the best there, the lowest few were relaxed in r²SCAN too. Last, two in PBEsol began from the best structure of a nearby charge. That stage found no clearly lower state that is counted.", "Only its likeliest places and some random ones were calculated, so a lower one may have been missed.", "A guest that takes a host atom's site, and leaves that atom between the others, can count as this defect too, but the search often misses such forms. The values aren't compared with those of the two as separate defects, which may cost less.", "Only the nearest neighbours are listed, so longer bonds may be left out.", "Every value leaves out spin–orbit coupling, which in r²SCAN hardly changes the host's gap.", "The host was relaxed with its symmetry kept. On a coarser k-mesh that both codes took, VASP's gap with the supercell's PAW files differs from our DFT code's in HSE06 by −0.011 eV (−0.2%), and in DD-RSH-CAM by −0.041 eV (−0.8%). The conduction-band bottom is set by our DFT code's gap, so depths below it from VASP's cells would change by as much against VASP's own.", "DD-RSH-CAM's share of exact exchange comes from the electronic permittivity in r²SCAN, and wasn't made self-consistent. Fitted to the screening in the random-phase approximation on r²SCAN's bands, its inverse range is 1.43 Å⁻¹.", "The search can still miss a lower structure. In 91 settled defects of a random sample, twelve further random starting structures at each charge that they held lowered the least energy at some Fermi level by over 0.1 eV in 11, in r²SCAN's first supercell. The median of those falls was 0.4 eV (17% of the gap), and the largest 1.9 eV. Counting unstable charges too, 27 of 424 states fell by over 0.1 eV. This record's values include no such further random structures.", "To scale any error here, 0.1 eV is 2.2% of this crystal's gap in HSE06. The tests and other runs of ours that the methods' notes cite mostly used earlier builds of the programs."], "on r²SCAN": ["Aligned by the mean electrostatic potential, HSE06's valence-band top lies 0.63 eV below r²SCAN's, and its conduction-band bottom 0.09 eV above r²SCAN's, whose gap is 3.81 eV with the supercell's settings. Unless it is said below, a deep level stays put while those edges move, so its depth changes by that edge's shift.", "With r²SCAN, VASP also relaxed the states that are stable or nearly so in a larger supercell, of 128 atoms whose images lie 12.0 Å apart, and corrected them likewise. That changed their energies by −0.01 eV at +2 and −0.04 eV at 0. The results include those changes, while the structures are the first cell's. Any other charge takes the change of the nearest one that was repeated. Counting from the valence-band top, the first cell alone gave (+2/+1) not settled; (+1/0) not settled.", "The level (+2/+1) isn't settled: at a charge of +1, the search for a trapped electron found, as its lowest, one that has at most a quarter of its orbital on any one atom, and whose depth this method can't give. Such a carrier can still be a small polaron that one atom shares with its neighbours. By r²SCAN or r²SCAN+rVV10, with the self-interaction taken out, most that we examined had over two thirds of their orbital on seven atoms. It isn't known whether the defect can turn negative.", "At a charge of +2, it has 5 N at 1.98 to 2.19 Å and 2 Al at 2.38 Å, and one Al atom has moved 0.9 Å away from it.", "By these energies the crystal can't form from N₂ at 1000 K and 1 bar (−1.03 eV for N), so, of the growths that its competing phases allow, the one that needs the least of that gas is taken, whether or not it is the best. These energies put the crystal 45 meV per atom above its competing phases of other formulas, so it is taken as level with them, which narrows the chemical potentials' range or fixes them. From its element at 0 K, whatever else that would form, it costs 1.40 eV less.", "These further numbers aren't settled. A state at a charge of +1 isn't counted, since a carrier might trap itself more deeply. If it is counted, then by r²SCAN's own states, at +2, +1 and 0, the metastable (+1/0) lies 0.71 eV below the conduction-band bottom, (+2/0) lies 0.05 eV below the conduction-band bottom and (+2/+1) lies 0.62 eV inside the conduction band. At a charge of +1 the search for a trapped electron found one that is bound by 0.46 eV, but only 20% of it lies on its leading atom. The distortion that traps the electron costs 1.32 eV, so that its light would peak at 2.75 eV.", "Whether a charge more negative than +1 is stable isn't known, since that turns on an energy that this method can't give.", "These numbers aren't settled, and are only for information. With the Fermi level at the valence-band top, the formation energy came out at 3.65 eV or less at a charge of +1 and 8.13 eV or less at 0. A bound isn't a run's energy, but that of the next charge with a weakly bound carrier added.", "With the Fermi level less than 0.33 eV above the valence-band top its energy is below zero, so it would form until it had pushed the Fermi level back.", "HSE06 often makes so wide a gap too narrow, by a few tenths of an eV or, in the widest, by over 2 eV, so levels may lie further from one edge or both than is given, and one just inside the true gap may be missed. The edges' error also passes into the formation energies of charged states, and of those with a shallow or localised carrier.", "The chemical potentials rest on energies at 0 K in r²SCAN, by our DFT code, of the elements, the host and any competing phases, each relaxed within its symmetry and searched for lower magnetic states in small cells. Those phases were picked from lists of known and predicted crystals by earlier calculations and learned potentials' estimates, so one may have been missed. Unmeasured cells that seem to be only the host with a little of the guest weren't counted."], "on HSE06": ["Our DFT code then relaxed the perfect cell and four of the defect's structures in HSE06, on the same lattice. The perfect cell's atoms moved by up to 0.01 Å, which gained 0.01 eV, and the defect's structures were given the same moves beforehand. The valence-band top and the gap of 4.54 eV are HSE06's by our DFT code for the crystal's own cell, whose atoms were relaxed likewise, but on a k-mesh and with its symmetry kept. That widened the gap by 0.01 eV.", "At each structure's end our DFT code searched for a lower electronic state, with the net spin free. The atoms were held in that search, so it can miss a state that is lower only once they have moved. For the states that count it found none more than 0.03 eV lower.", "With r²SCAN, VASP also relaxed the states that are stable or nearly so in a larger supercell, of 128 atoms whose images lie 12.0 Å apart, and corrected them likewise. That changed their energies by −0.01 eV at +2 and −0.04 eV at 0. HSE06 wasn't run in that cell, and its energies at those charges are given the same changes. Any other charge takes the change of the nearest one that was repeated.", "As the Fermi level rises through the gap, the defect's charge seems to go from +2 to +1, then 0. (+2/+1) isn't settled: at a charge of +1, the search for a trapped electron found, as its lowest, one that has at most a quarter of its orbital on any one atom, and whose depth this method can't give. Such a carrier can still be a small polaron that one atom shares with its neighbours. By r²SCAN or r²SCAN+rVV10, with the self-interaction taken out, most that we examined had over two thirds of their orbital on seven atoms. Whatever that state's energy, the charges +2 and 0 cross 4.42 eV above the valence-band top and 0.12 eV below the conduction-band bottom. (+1/0) isn't settled: at a charge of +1, the search for a trapped electron found, as its lowest, one that has at most a quarter of its orbital on any one atom, and whose depth this method can't give. The charge of 0 may not be stable at all, since the state at a charge of +1 may lie lower. No negative state was found to be stable in the gap.", "Counting from the valence-band top, the study from r²SCAN's energies, in HSE06's gap of 4.53 eV on r²SCAN's structure, has (+2/+1) not settled; (+1/0) not settled. Not all of that study's levels are settled.", "At a charge of +2, it has 5 N at 1.97 to 2.19 Å and 2 Al at 2.39 Å, and one Al atom has moved 0.9 Å away from it. At a charge of 0, it has 6 N at 1.98 to 2.35 Å and 3 Al at 2.34 to 2.40 Å.", "In HSE06 some of the charge is in a band at a charge of +1, so that state is left out.", "The defect's own relaxation in HSE06 gained 0.01 eV at +2 and 0.03 eV at 0.", "No run was made at a negative charge, since the search stops where PBEsol shows no level of the defect's own for more electrons, so such a state isn't ruled out.", "These further numbers aren't settled. A state at a charge of +1 isn't counted, since some of the charge is in a band. A state at a charge of +1 isn't counted, since a carrier is held only weakly or loosely, and a distortion that wasn't calculated might trap it. If they are counted, then by HSE06's own states, at +2, +1 and 0, the metastable (+2/+1) lies 0.02 eV below the conduction-band bottom, and the uncounted state at a charge of +1 misses being stable by 0.73 eV. The energy of an electron in a wide orbital depends on the cell. At its one k-point, the perfect crystal's lowest empty level lies 0.94 eV above the conduction-band bottom, and the electron gains up to 0.19 eV by exchange with itself.", "HSE06 often makes so wide a gap too narrow, by a few tenths of an eV or, in the widest, by over 2 eV, so levels may lie further from one edge or both than is given, and one just inside the true gap may be missed."], "on DD-RSH-CAM": ["Our DFT code then relaxed the perfect cell and four of the defect's structures in DD-RSH-CAM, on the same lattice. The perfect cell's atoms moved by up to 0.01 Å, which gained 0.01 eV, and the defect's structures were given the same moves beforehand. The valence-band top and the gap of 5.22 eV are DD-RSH-CAM's by our DFT code for the crystal's own cell, whose atoms were relaxed likewise, but on a k-mesh and with its symmetry kept. That widened the gap by 0.01 eV. DD-RSH-CAM's share of exact exchange falls from 100% at short range to 22% at long range, which is the inverse of the crystal's electronic permittivity, and is half way between at 0.3 Å.", "At each structure's end our DFT code searched for a lower electronic state, with the net spin free. The atoms were held in that search, so it can miss a state that is lower only once they have moved. For the states that count it found none more than 0.03 eV lower.", "With r²SCAN, VASP also relaxed the states that are stable or nearly so in a larger supercell, of 128 atoms whose images lie 12.0 Å apart, and corrected them likewise. That changed their energies by −0.01 eV at +2 and −0.04 eV at 0. DD-RSH-CAM wasn't run in that cell, and its energies at those charges are given the same changes. Any other charge takes the change of the nearest one that was repeated.", "As the Fermi level rises through the gap, the defect's charge seems to go from +2 to 0. (+2/0) isn't settled: at a charge of +1, the search for a trapped electron found, as its lowest, one that has at most a quarter of its orbital on any one atom, and whose depth this method can't give. Such a carrier can still be a small polaron that one atom shares with its neighbours. By r²SCAN or r²SCAN+rVV10, with the self-interaction taken out, most that we examined had over two thirds of their orbital on seven atoms. Whatever that state's energy, the charges +2 and 0 cross 4.99 eV above the valence-band top and 0.23 eV below the conduction-band bottom. The charge of 0 may not be stable at all, since the state at a charge of +1 may lie lower. No negative state was found to be stable in the gap.", "Counting from the valence-band top, the study from r²SCAN's energies, in HSE06's gap of 4.5 eV, has (+2/+1) not settled; (+1/0) not settled. Not all of that study's levels are settled.", "At a charge of +2, it has 5 N at 1.97 to 2.19 Å and 2 Al at 2.39 Å, and one Al atom has moved 0.9 Å away from it. At a charge of 0, it has 6 N at 1.98 to 2.38 Å and 2 Al at 2.34 Å, and one Al atom has moved 0.7 Å away from it.", "In DD-RSH-CAM some of the charge is in a band at a charge of +1, so that state is left out.", "The defect's own relaxation in DD-RSH-CAM gained 0.01 eV at +2 and 0.05 eV at 0.", "No run was made at a negative charge, since the search stops where PBEsol shows no level of the defect's own for more electrons, so such a state isn't ruled out.", "These further numbers aren't settled. A state at a charge of +1 isn't counted, since some of the charge is in a band. A state at a charge of +1 isn't counted, since a carrier is held only weakly or loosely, and a distortion that wasn't calculated might trap it. If they are counted, then by DD-RSH-CAM's own states, at +2, +1 and 0, the metastable (+2/+1) lies 0.22 eV below the conduction-band bottom, and the uncounted state at a charge of +1 misses being stable by 0.81 eV. The energy of an electron in a wide orbital depends on the cell. At its one k-point, the perfect crystal's lowest empty level lies 1.04 eV above the conduction-band bottom, and the electron gains up to 0.44 eV by exchange with itself."]}, "run_times": ["HSE06 single point, with a search for lower states, in our DFT code (64 atoms): 89 s on 8 vCPUs (AMD EPYC).", "HSE06 relaxation, with a search for lower states, in our DFT code, 5 runs (64 to 65 atoms): 68 to 299 s each on 8 vCPUs (AMD EPYC, Intel Xeon).", "HSE06 band edges of the host in our DFT code (16 atoms): 20 s on 16 vCPUs (AMD EPYC).", "HSE06 relaxation of the host's own cell in our DFT code (16 atoms): 82 s on 8 vCPUs (Intel Xeon).", "HSE06 band edges of the host in our DFT code (16 atoms): 69 s on 8 vCPUs (Intel Xeon).", "DD-RSH-CAM single point, with a search for lower states, in our DFT code (64 atoms): 201 s on 8 vCPUs (AMD EPYC).", "DD-RSH-CAM relaxation, with a search for lower states, in our DFT code, 5 runs (64 to 65 atoms): 85 to 936 s each on 8 vCPUs (AMD EPYC, Intel Xeon).", "DD-RSH-CAM band edges of the host in our DFT code (16 atoms): 29 s on 16 vCPUs (AMD EPYC).", "DD-RSH-CAM relaxation of the host's own cell in our DFT code (16 atoms): 123 s on 8 vCPUs (Intel Xeon).", "DD-RSH-CAM band edges of the host in our DFT code (16 atoms): 55 s on 8 vCPUs (Intel Xeon).", "HSE06 single point of a reference in our DFT code (2 atoms): 24 s on 8 vCPUs (AMD EPYC).", "r²SCAN single point, with a search for lower states, in our DFT code, 2 runs (64 to 65 atoms): 17 to 54 s each on 8 vCPUs (AMD EPYC).", "r²SCAN single point of a reference in our DFT code (2 atoms): 3 s on 8 vCPUs (AMD EPYC)."]}